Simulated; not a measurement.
{"series": "Ions by the loss of NiPr2 from SiFₙ(NiPr2), in the gas", "what_changes": "the number of F ligands, n", "about": "These values are gathered from the members' own records, and the series may have further members that aren't given here. A pair of members is compared in the methods that have both. The methods disagree on it if two put it in opposite orders, each by more than any stated margin, and it's otherwise too close to tell if one is within that margin. Signs are counted likewise. A percentage is null where the mean size is within the margin. Agreement between methods doesn't show that they're right.", "quantities": [{"quantity": "the threshold at 0 K of dissociative attachment, with the electron on what is lost, in eV", "methods_and_checks": ["A threshold is the least energy that an electron has to bring for the parts at rest, with no barrier or resonance calculated, and a negative one means that the step gives out energy. Single points in PySCF, in a triple-zeta basis with diffuse functions (quadruple zeta for CCSD(T)), on ωB97X-D3(BJ) structures, with a shared spin–orbit shift and, unless the value is vertical, zero-point energy. A member may never have been made. Each ion has the lowest form that any start reached. Other isomers weren't searched for, and may lie lower. Thresholds of attachment aren't checked against measurements."], "members": [{"member": "e⁻ + Si(NiPr2) → Si + NiPr2⁻", "ωB97M-V": 3.14, "PBE0-D3(BJ)": 3.19, "r²SCAN-D4": 3.08, "B2GP-PLYP-D3(BJ)": 3.15, "CCSD(T)": 3.06}, {"member": "e⁻ + SiF2(NiPr2) → SiF2 + NiPr2⁻", "ωB97M-V": 1.08, "PBE0-D3(BJ)": 1.44, "r²SCAN-D4": 1.46, "B2GP-PLYP-D3(BJ)": 1.32}, {"member": "e⁻ + SiF3(NiPr2) → SiF3 + NiPr2⁻", "ωB97M-V": 3.85, "PBE0-D3(BJ)": 3.67, "r²SCAN-D4": 3.5, "B2GP-PLYP-D3(BJ)": 3.76}], "agreement": {"margin": 0.05, "all methods": {"on_each_member's_sign": {"agree": 3, "disagree": 0}, "on_each_pair's_order": {"agree": 3, "disagree": 0}}, "PBE0-D3(BJ) against ωB97M-V": {"on_each_member's_sign": {"agree": 3, "disagree": 0}, "on_each_pair's_order": {"agree": 3, "disagree": 0}, "mean_difference": 0.0767, "mean_absolute_difference_as_percent_of_the_mean_size": 7.3, "mean_absolute_difference_in_changes_between_members_as_percent_of_their_mean_size": 19.5}, "r²SCAN-D4 against ωB97M-V": {"on_each_member's_sign": {"agree": 3, "disagree": 0}, "on_each_pair's_order": {"agree": 3, "disagree": 0}, "mean_difference": -0.01, "mean_absolute_difference_as_percent_of_the_mean_size": 9.8, "mean_absolute_difference_in_changes_between_members_as_percent_of_their_mean_size": 26.4}, "B2GP-PLYP-D3(BJ) against ωB97M-V": {"on_each_member's_sign": {"agree": 3, "disagree": 0}, "on_each_pair's_order": {"agree": 3, "disagree": 0}, "mean_difference": 0.0533, "mean_absolute_difference_as_percent_of_the_mean_size": 4.2, "mean_absolute_difference_in_changes_between_members_as_percent_of_their_mean_size": 11.9}}}, {"quantity": "the threshold at 0 K of dissociative ionisation, in eV", "methods_and_checks": ["A threshold is the least energy that an electron has to bring for the parts at rest, with no barrier or resonance calculated, and a negative one means that the step gives out energy. Single points in PySCF, in a triple-zeta basis with diffuse functions (quadruple zeta for CCSD(T)), on ωB97X-D3(BJ) structures, with a shared spin–orbit shift and, unless the value is vertical, zero-point energy. A member may never have been made. Each ion has the lowest form that any start reached. Other isomers weren't searched for, and may lie lower. The check that follows covers only the members that are marked as within it. On 16 measured thresholds of dissociative ionisation (of halomethanes, three hydrides and three carbonyls), ωB97M-V is off by a mean of 0.25 eV (2.1%), which passes the limit of 3% that was set beforehand, as do its trends."], "members": [{"member": "e⁻ + Si(NiPr2) → Si⁺ + NiPr2 + 2 e⁻", "ωB97M-V": 11.78, "PBE0-D3(BJ)": 12.01, "r²SCAN-D4": 12.02, "B2GP-PLYP-D3(BJ)": 11.89, "CCSD(T)": 12.0}, {"member": "e⁻ + SiF2(NiPr2) → SiF2⁺ + NiPr2 + 2 e⁻", "ωB97M-V": 12.61, "PBE0-D3(BJ)": 12.69, "r²SCAN-D4": 12.55, "B2GP-PLYP-D3(BJ)": 12.7}, {"member": "e⁻ + SiF3(NiPr2) → SiF3⁺ + NiPr2 + 2 e⁻", "ωB97M-V": 13.59, "PBE0-D3(BJ)": 13.54, "r²SCAN-D4": 13.4, "B2GP-PLYP-D3(BJ)": 13.6}], "agreement": {"margin": 0.05, "all methods": {"on_each_member's_sign": {"agree": 3, "disagree": 0}, "on_each_pair's_order": {"agree": 3, "disagree": 0}}, "PBE0-D3(BJ) against ωB97M-V": {"on_each_member's_sign": {"agree": 3, "disagree": 0}, "on_each_pair's_order": {"agree": 3, "disagree": 0}, "mean_difference": 0.0867, "mean_absolute_difference_as_percent_of_the_mean_size": 0.9, "mean_absolute_difference_in_changes_between_members_as_percent_of_their_mean_size": 15.5}, "r²SCAN-D4 against ωB97M-V": {"on_each_member's_sign": {"agree": 3, "disagree": 0}, "on_each_pair's_order": {"agree": 3, "disagree": 0}, "mean_difference": -0.00333, "mean_absolute_difference_as_percent_of_the_mean_size": 1.3, "mean_absolute_difference_in_changes_between_members_as_percent_of_their_mean_size": 23.8}, "B2GP-PLYP-D3(BJ) against ωB97M-V": {"on_each_member's_sign": {"agree": 3, "disagree": 0}, "on_each_pair's_order": {"agree": 3, "disagree": 0}, "mean_difference": 0.07, "mean_absolute_difference_as_percent_of_the_mean_size": 0.6, "mean_absolute_difference_in_changes_between_members_as_percent_of_their_mean_size": 5.5}}}, {"quantity": "the threshold at 0 K of dissociative attachment, with the electron on what remains, in eV", "methods_and_checks": ["A threshold is the least energy that an electron has to bring for the parts at rest, with no barrier or resonance calculated, and a negative one means that the step gives out energy. Single points in PySCF, in a triple-zeta basis with diffuse functions (quadruple zeta for CCSD(T)), on ωB97X-D3(BJ) structures, with a shared spin–orbit shift and, unless the value is vertical, zero-point energy. A member may never have been made. Each ion has the lowest form that any start reached. Other isomers weren't searched for, and may lie lower. Thresholds of attachment aren't checked against measurements."], "members": [{"member": "e⁻ + Si(NiPr2) → Si⁻ + NiPr2", "ωB97M-V": 2.6, "PBE0-D3(BJ)": 2.38, "r²SCAN-D4": 2.21, "B2GP-PLYP-D3(BJ)": 2.63, "CCSD(T)": 2.48}, {"member": "e⁻ + SiF2(NiPr2) → SiF2⁻ + NiPr2", "ωB97M-V": 1.62, "PBE0-D3(BJ)": 1.62, "r²SCAN-D4": 1.61, "B2GP-PLYP-D3(BJ)": 1.79}, {"member": "e⁻ + SiF3(NiPr2) → SiF3⁻ + NiPr2", "ωB97M-V": 2.04, "PBE0-D3(BJ)": 2.01, "r²SCAN-D4": 2.0, "B2GP-PLYP-D3(BJ)": 2.18}], "agreement": {"margin": 0.05, "all methods": {"on_each_member's_sign": {"agree": 3, "disagree": 0}, "on_each_pair's_order": {"agree": 3, "disagree": 0}}, "PBE0-D3(BJ) against ωB97M-V": {"on_each_member's_sign": {"agree": 3, "disagree": 0}, "on_each_pair's_order": {"agree": 3, "disagree": 0}, "mean_difference": -0.0833, "mean_absolute_difference_as_percent_of_the_mean_size": 4.0, "mean_absolute_difference_in_changes_between_members_as_percent_of_their_mean_size": 22.4}, "r²SCAN-D4 against ωB97M-V": {"on_each_member's_sign": {"agree": 3, "disagree": 0}, "on_each_pair's_order": {"agree": 3, "disagree": 0}, "mean_difference": -0.147, "mean_absolute_difference_as_percent_of_the_mean_size": 7.0, "mean_absolute_difference_in_changes_between_members_as_percent_of_their_mean_size": 38.8}, "B2GP-PLYP-D3(BJ) against ωB97M-V": {"on_each_member's_sign": {"agree": 3, "disagree": 0}, "on_each_pair's_order": {"agree": 3, "disagree": 0}, "mean_difference": 0.113, "mean_absolute_difference_as_percent_of_the_mean_size": 5.4, "mean_absolute_difference_in_changes_between_members_as_percent_of_their_mean_size": 14.3}}}]}